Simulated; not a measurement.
{"formula": "AlN", "crystal": "AlN", "space_group": "P6_3mc", "property": "how much a point defect lowers the lattice thermal conductivity", "of": {"defect": "a vacancy on N's site", "site": "2b (0.3333, 0.6667, 0.3833)", "charge": 3, "unpaired_electrons": 0, "masses_amu": {"N": 14.0}, "1e20_per_cm3_as_percent_of_the_atoms": 0.1}, "series": ["Defects on N's site in AlN, at a charge of +3, as scatterers of heat", "A vacancy on N's site in AlN, at each charge, as a scatterer of heat", "A vacancy on N's site in different crystals, at a charge of +3, as a scatterer of heat"], "method": {"programs": "VASP 6.6.1 for the forces, phono3py 4.13 for three-phonon scattering and the Boltzmann equation, FourPhonon 1.3 for four-phonon scattering, and our own scripts for the sum over the three lowest branches, isotope scattering (by Tamura's formula), relaxations, force constants and T-matrix", "steps": ["The defect was relaxed in r²SCAN from only 3 starting structures, which ended within 0.01 eV of each other, and the lowest was kept, so a lower structure may have been missed. Its charge and spin were chosen to give a closed shell, and we haven't checked that this charge is the stable one at any Fermi level.", "It was relaxed in r²SCAN in supercells of 72 and 192 sites, and from r²SCAN's structure in HSE06 and in PBEsol in 72, each at that method's own lattice constants, in a uniform background charge. Since one k-point can distort a defect in the small supercell, r²SCAN relaxed it there with 3 symmetric ones, and the force that one alone then leaves was taken out of the other two methods' relaxations. Its distances and stretching constants are given for the large supercell in r²SCAN, and for the small one in the other two.", "In each of those, force constants were calculated for the first neighbours of the vacant site, and for any far-moved or spin-bearing atoms and their neighbours, by moves of ±0.02 Å, with symmetry used for equivalent atoms. In r²SCAN's small supercell that was done for the nearest 18 atoms, out to about the second neighbours, and every method takes the outer ones' part from there. HSE06 and PBEsol take the change from the small supercell to the large one from r²SCAN. Further out, to about 9 Å, the change in the force constants comes from the defect's strain and the pure crystal's third-order constants.", "Each phonon's rate of scattering is the T-matrix's, which holds to all orders for one defect in an endless crystal (after Mingo and others, 2010). It's averaged over the defect's orientations, multiplied by the concentration, and added to the phonon's other rates. A rate that is given for a frequency is a weighted mean over the phonons within about 12% of it, each scaled to it as the fourth power (or within about 20% and as the square, for the pure crystal's). So near a sharp resonance it can be far from the rate at that very frequency. Mass and bonds interfere, so their separate parts don't add up to the whole. A resonance here is a frequency at which one scattering channel's phase shift rises through an odd multiple of π/2, where that channel scatters as strongly as it can. It may be sharp or very broad, and is counted only if the shift goes on by at least 0.1π before it falls back. The shifts are found with the crystal's spectrum smoothed over about 0.2% of its highest frequency, so a resonance that needs a sharper feature of that spectrum, such as a flat band's edge, isn't counted. In 200 tests on coarser grids of frequencies and wavevectors, 96% gave the same result within 3%. In the others the lowest resonance moved by up to 60%, or was found on only one grid.", "The pure crystal was relaxed in each method, at 0 K and with no thermal expansion. HSE06's was relaxed in r²SCAN with the hybrid's change in the forces and stress added, as found in a supercell of 72 atoms.", "Its harmonic force constants come from moving each atom by ±0.02 Å, in r²SCAN in a supercell of 192 atoms. HSE06's and PBEsol's are those, plus the method's own difference from r²SCAN in 72 atoms. Each supercell has one k-point, away from Γ, and a cutoff of 420 eV. The dipoles' long-range part has VASP's Born charges in PBEsol, and the electronic permittivity in r²SCAN from our DFT code. It's multiplied by 1.01 in HSE06 and 0.92 in PBEsol, as fitted to their distant force constants.", "Its third- and fourth-order constants were fitted to the forces in small, randomly shaken supercells, in r²SCAN and in PBEsol. HSE06 has no fit of its own. It takes r²SCAN's, with the third order multiplied by 0.99, the ratio of the two methods' cubic forces in one shaken supercell.", "The conductivity is the lattice's alone, with three-phonon, four-phonon and natural isotope scattering, and is a mean over directions unless one is named. Relaxation times were summed over a mesh of 10,625 wavevectors, except in the three lowest branches, which our own script summed over 6,000 distinct ones that crowd towards Γ. There the three- and four-phonon rates are interpolated, with the three-phonon ones near Γ calculated on meshes two and four times as fine. For longer waves than were calculated, both are taken to fall as the square of the frequency. What the full solution of the Boltzmann equation adds to the relaxation times' result was taken from a mesh of 2,025 wavevectors, and the tunnelling between branches was added."], "known_error": "This method missed our pass mark against measurements at 300 K. For 11 impurities that give few free carriers, r²SCAN's added thermal resistivity is typically off by a factor of 1.6, either way, where the mark was 1.5. The worst three are off by 2.5 to 3, and the conductivity itself typically by 22%. Of 21 pairs of their samples that differ clearly, 15 are in the right order. A twelfth impurity gave no result. It's much worse for dopants that give free carriers. For five in Si, 3C-SiC and GaN, the measured added resistivity is typically four times r²SCAN's, and can be far more, probably because the carriers' own scattering is left out. So these values aren't those of a crystal with that many free carriers. The change in the force constants is cut off beyond the nearest atoms, in every method alike. Against r²SCAN's own forces for a frozen sound wave, on ten dopants, that put the bonds' part of the scattering off by about 10% in the middle of the acoustic band, and by a typical factor of 1.5 (2.7 at worst) at the lowest frequencies tested, either way. Against published calculations of 12 defects, r²SCAN's added resistivity is within 40% for nine. For three shallow dopants it's about two to four times smaller than theirs, which we haven't explained."}, "results": {"r²SCAN": {"mean_conductivity_at_300_K_without_free_carriers_W_per_m_K": {"pure": 339, "1e17 per cm³": 338, "1e18 per cm³": 330, "1e19 per cm³": 272, "1e20 per cm³": 135, "1e21 per cm³": 42.5}, "defects_per_cm3_that_lower_it_by": {"a tenth": 4.1e+18, "half": 5.7e+19}, "with_1e20_defects_per_cm3": {"fall_at_300_K_percent": 60, "added_thermal_resistivity_at_300_K_m_K_per_kW": 4.5, "other_conductivities_W_per_m_K": {"across c, at 300 K": {"pure": 347, "with_defects": 136}, "along c, at 300 K": {"pure": 324, "with_defects": 132}, "at 200 K": {"pure": 724, "with_defects": 192}, "at 400 K": {"pure": 219, "with_defects": 107}, "at 600 K": {"pure": 129, "with_defects": 76.8}, "with boundaries that limit free paths to 20 nm, at 300 K": {"pure": 36.8, "with_defects": 25.0}, "with boundaries that limit free paths to 100 nm, at 300 K": {"pure": 103, "with_defects": 48.1}, "with boundaries that limit free paths to 1000 nm, at 300 K": {"pure": 227, "with_defects": 81.9}}, "below_which_half_of_the_heat_is_carried_by_relaxation_times_at_300_K": {"frequency_THz": {"pure": 5.4}, "free_path_nm": {"pure": 280}}, "mean_scattering_rates_of_phonons_at_300_K_per_ns": {"2 THz": {"by_the_defects": 1.1, "in_the_pure_crystal": 3.2}, "3 THz": {"by_the_defects": 6.6, "in_the_pure_crystal": 7.0}, "4 THz": {"by_the_defects": 25, "in_the_pure_crystal": 13}, "6 THz": {"by_the_defects": 220, "in_the_pure_crystal": 32}, "8 THz": {"by_the_defects": 180, "in_the_pure_crystal": 63}, "12 THz": {"by_the_defects": 140, "in_the_pure_crystal": 150}}}, "lowest_resonance": {"frequency_THz": 6.4}, "the_neighbours_of_the_empty_site": [{"to": "3 Al", "distance_Å": 2.31}, {"to": "1 Al", "distance_Å": 2.63}], "N's_neighbours_in_the_pure_crystal": [{"to": "3 Al", "distance_Å": 1.89, "stretching_constant_eV_per_Å2": 9.0}, {"to": "1 Al", "distance_Å": 1.9, "stretching_constant_eV_per_Å2": 8.2}]}, "HSE06": {"mean_conductivity_at_300_K_without_free_carriers_W_per_m_K": {"pure": 334, "1e17 per cm³": 333, "1e18 per cm³": 325, "1e19 per cm³": 269, "1e20 per cm³": 134, "1e21 per cm³": 42.2}, "defects_per_cm3_that_lower_it_by": {"a tenth": 4.2e+18, "half": 5.8e+19}, "with_1e20_defects_per_cm3": {"fall_at_300_K_percent": 60, "added_thermal_resistivity_at_300_K_m_K_per_kW": 4.5, "other_conductivities_W_per_m_K": {"across c, at 300 K": {"pure": 342, "with_defects": 135}, "along c, at 300 K": {"pure": 320, "with_defects": 132}, "at 200 K": {"pure": 712, "with_defects": 190}, "at 400 K": {"pure": 216, "with_defects": 106}, "at 600 K": {"pure": 127, "with_defects": 76.2}, "with boundaries that limit free paths to 20 nm, at 300 K": {"pure": 36.8, "with_defects": 24.9}, "with boundaries that limit free paths to 100 nm, at 300 K": {"pure": 102, "with_defects": 47.9}, "with boundaries that limit free paths to 1000 nm, at 300 K": {"pure": 224, "with_defects": 81.3}}, "below_which_half_of_the_heat_is_carried_by_relaxation_times_at_300_K": {"frequency_THz": {"pure": 5.3}, "free_path_nm": {"pure": 280}}, "mean_scattering_rates_of_phonons_at_300_K_per_ns": {"2 THz": {"by_the_defects": 1.2, "in_the_pure_crystal": 3.3}, "3 THz": {"by_the_defects": 6.8, "in_the_pure_crystal": 7.1}, "4 THz": {"by_the_defects": 25, "in_the_pure_crystal": 14}, "6 THz": {"by_the_defects": 220, "in_the_pure_crystal": 32}, "8 THz": {"by_the_defects": 190, "in_the_pure_crystal": 65}, "12 THz": {"by_the_defects": 150, "in_the_pure_crystal": 150}}}, "lowest_resonance": {"frequency_THz": 6.3}, "the_neighbours_of_the_empty_site": [{"to": "3 Al", "distance_Å": 2.28}, {"to": "1 Al", "distance_Å": 2.56}], "N's_neighbours_in_the_pure_crystal": [{"to": "3 Al", "distance_Å": 1.89, "stretching_constant_eV_per_Å2": 8.8}, {"to": "1 Al", "distance_Å": 1.9, "stretching_constant_eV_per_Å2": 7.9}]}, "PBEsol": {"mean_conductivity_at_300_K_without_free_carriers_W_per_m_K": {"pure": 308, "1e17 per cm³": 307, "1e18 per cm³": 299, "1e19 per cm³": 246, "1e20 per cm³": 120, "1e21 per cm³": 37.6}, "defects_per_cm3_that_lower_it_by": {"a tenth": 4e+18, "half": 5.5e+19}, "with_1e20_defects_per_cm3": {"fall_at_300_K_percent": 61, "added_thermal_resistivity_at_300_K_m_K_per_kW": 5.1, "other_conductivities_W_per_m_K": {"across c, at 300 K": {"pure": 314, "with_defects": 121}, "along c, at 300 K": {"pure": 297, "with_defects": 119}, "at 200 K": {"pure": 644, "with_defects": 167}, "at 400 K": {"pure": 201, "with_defects": 96.2}, "at 600 K": {"pure": 118, "with_defects": 70.0}, "with boundaries that limit free paths to 20 nm, at 300 K": {"pure": 35.5, "with_defects": 24.2}, "with boundaries that limit free paths to 100 nm, at 300 K": {"pure": 97.6, "with_defects": 45.9}, "with boundaries that limit free paths to 1000 nm, at 300 K": {"pure": 211, "with_defects": 76.2}}, "below_which_half_of_the_heat_is_carried_by_relaxation_times_at_300_K": {"frequency_THz": {"pure": 5.2}, "free_path_nm": {"pure": 260}}, "mean_scattering_rates_of_phonons_at_300_K_per_ns": {"2 THz": {"by_the_defects": 1.5, "in_the_pure_crystal": 3.7}, "3 THz": {"by_the_defects": 8.8, "in_the_pure_crystal": 7.8}, "4 THz": {"by_the_defects": 34, "in_the_pure_crystal": 15}, "6 THz": {"by_the_defects": 270, "in_the_pure_crystal": 36}, "8 THz": {"by_the_defects": 180, "in_the_pure_crystal": 70}, "12 THz": {"by_the_defects": 120, "in_the_pure_crystal": 180}}}, "lowest_resonance": {"frequency_THz": 6.0}, "the_neighbours_of_the_empty_site": [{"to": "3 Al", "distance_Å": 2.26}, {"to": "1 Al", "distance_Å": 2.55}], "N's_neighbours_in_the_pure_crystal": [{"to": "3 Al", "distance_Å": 1.89, "stretching_constant_eV_per_Å2": 8.8}, {"to": "1 Al", "distance_Å": 1.9, "stretching_constant_eV_per_Å2": 7.9}]}}, "agreement": "At 300 K, 1e20 of these defects per cm³ lower the mean conductivity by 60% in r²SCAN, 60% in HSE06 and 61% in PBEsol. So the methods agree closely on the added resistivity, whose largest value is 1.13 times the smallest. The lowest resonance is at 6.4 THz in r²SCAN, 6.3 THz in HSE06 and 6.0 THz in PBEsol.", "structure": {"host": {"cell_in_Å": {"r²SCAN": {"a": 3.105, "c": 4.976}, "HSE06": {"a": 3.104, "c": 4.975}, "PBEsol": {"a": 3.113, "c": 4.982}}, "sites_in_r²SCAN": [["Al", "2b", 0.3333, 0.6667, 0.0017], ["N", "2b", 0.3333, 0.6667, 0.3833]], "starting_structure": "a measured one from the Crystallography Open Database"}, "nearby_atoms_in_r²SCAN_in_Å_from_the_empty_site_with_x_along_a_and_y_in_the_plane_of_a_and_b": [["Al", 1.9, -1.1, 0.72], ["Al", 0.0, 2.19, 0.72], ["Al", -1.9, -1.09, 0.72], ["Al", 0.0, 0.0, -2.63], ["N", 1.55, -0.89, 2.49], ["N", 0.0, 1.79, 2.49], ["N", -1.55, -0.89, 2.49], ["N", 1.58, -0.91, -2.51], ["N", -1.58, -0.91, -2.51], ["Al", 0.0, 0.0, 3.11], ["N", 0.0, 1.82, -2.51], ["N", 3.11, 0.01, -0.02], ["N", 1.57, 2.69, -0.02], ["N", -1.57, 2.69, -0.02], ["N", 1.55, -2.7, -0.02], ["N", -3.12, 0.01, -0.02], ["N", -1.55, -2.7, -0.02]]}, "notes": {"on all the methods": ["These values are for this defect alone, spread at random, with no clusters or precipitates. The higher concentrations may be far more than the crystal can dissolve.", "A charged defect comes with free carriers or with other defects that balance its charge, and their own scattering is left out, as is any heat that carriers conduct. For a shallow dopant, the free carriers can scatter more than the dopant does.", "The charge's pull on the ions is included only within the supercell. In 16 tests in r²SCAN, carrying it on to 11 Å by Coulomb's law typically raised the added resistivity by about 10% (from −4 to +21%), so it's probably a little low here, unless other charges screen that pull. The rates at the lowest frequencies typically rose by half, and at most nearly threefold, while some others fell. In 56 more tests it moved the lowest resonance by over 10% in about a tenth, and at most by a factor of two.", "Spin–orbit coupling is left out.", "In r²SCAN, the added resistivity at 1e20 per cm³ changes by 2% without the finest mesh of wavevectors, by relaxation times, and by 1.5% if the second neighbours' own force constants come from the strain alone.", "The pure crystal's own force constants and scattering rates were calculated once beforehand, in 203 core-hours, which the runs below leave out.", "VASP prints its BRMIX warning once in a charged cell's first, rough run, since that starts from neutral atoms' density. That one is harmless."]}, "run_times": ["r²SCAN relaxation in VASP, 5 runs (71 to 191 atoms): 282 to 1,571 s each on 32 vCPUs (AMD EPYC, Intel Xeon).", "r²SCAN relaxation in VASP (71 atoms): 67 s on 16 vCPUs (AMD EPYC).", "r²SCAN force constants in VASP (71 atoms): 1,369 s on 16 vCPUs (AMD EPYC).", "the change in the force constants, and the supercell's stability, 4 runs: 1 to 2 s each on 4 vCPUs (AMD EPYC).", "r²SCAN force constants in VASP, 3 runs (191 atoms): 1,493 to 2,153 s each on 32 vCPUs (AMD EPYC).", "the T-matrix, and the Boltzmann equation in phono3py, 3 runs: 198 to 325 s each on 16 vCPUs (AMD EPYC, Intel Xeon).", "the scattering's phase shifts, for any resonances, 3 runs: 53 to 71 s each on 16 vCPUs (AMD EPYC, Intel Xeon).", "HSE06 relaxation in VASP (71 atoms): 268 s on 16 vCPUs (AMD EPYC).", "HSE06 force constants in VASP, 2 runs (71 atoms): 513 to 1,947 s each on 16 vCPUs (AMD EPYC, Intel Xeon).", "PBEsol relaxation in VASP (71 atoms): 84 s on 16 vCPUs (AMD EPYC).", "PBEsol force constants in VASP (71 atoms): 284 s on 16 vCPUs (Intel Xeon)."]}